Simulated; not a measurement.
{"formula": "Ba5Cd2Sb4O2", "space_group": "C2/m", "property": "orbital make-up of the electronic states", "method": {"name": "r²SCAN+rVV10, with Löwdin's projections of the states", "program": "our DFT code", "known_error": "In our tests on 61 crystals, our DFT code and VASP agreed within 0.05 eV on a centre and 1 point on a share nine times in ten, but another choice of orbitals often changes a share by 10 to 60% of itself, and typically moves a centre by 0.1 eV, or by 0.3 for an early metal's d and 0.7 for a metal's p."}, "notes": ["Our DFT code projects the states on free atoms' orbitals, made orthogonal by Löwdin's method, and our own script averages over energy, so counts and shares are approximate.", "A shell's centre is the mean energy of the middle 80% of its filled states, over all its element's atoms, and its marks are the means around their 10% and 90% points. Its count includes its share of the bonds, so a formally empty shell has one too.", "What a shell has below the lowest energy that is counted, as in the 2s bands of N, O and F, is left out, so its count can be short.", "In our tests against measurement (in arXiv:1505.05245 and arXiv:2007.11150), r²SCAN put the d states of Zn and Cd 1.6 to 3.2 eV too high.", "Energies are from the valence-band top, and states are counted down to −12 eV, or −17 for Ba 5p, Cd 4d and Sb 5s. A shell may have gaps between its marks, so its centre is a mean and needn't be a level. Weight in a distant band can pull a mark far out, and the centre too.", "The shares of the highest filled and the lowest empty state are means over any states that are degenerate with them. Those within 0.3 eV can differ, since a flatter band nearby can outweigh that state.", "The rest of the states lies in shells that aren't named, such as most elements' outer s, or in no orbital, as between the atoms. Most metals' empty p shells aren't projected on, so their neighbours' counts and shares take in part of that weight.", "The empty d shell of Ba is projected on for the shares, and not for the counts.", "The d shell of Ba is wide enough to take in part of the neighbours' states, so its weight in the filled states can be too high.", "These states are calculated without spin–orbit coupling, which would split Ba 5p and Sb 5p."], "caution": "The crystal's structure or ground state is in some doubt; see the notes after the results.", "structure": {"cell": {"a": 17.197, "b": 4.945, "c": 12.218, "beta": 132.47}, "sites": [["Ba", "2a", 0, 0, 0], ["Ba", "4i", 0.0268, 0, 0.7043], ["Ba", "4i", 0.3021, 0, 0.6507], ["Cd", "4i", 0.2612, 0, 0.1239], ["Sb", "4i", 0.3649, 0, 0.0097], ["Sb", "4i", 0.3926, 0, 0.4348], ["O", "4i", 0.126, 0, 0.3062]], "relaxed_in": "r²SCAN+rVV10", "starting_structure": "a measured one from the Crystallography Open Database"}, "values": {"filled_shells": {"Ba 5p": {"electrons_per_atom": 5.9, "centre_eV": -13.29, "lower_mark_eV": -13.8, "upper_mark_eV": -12.6}, "Cd 4d": {"electrons_per_atom": 10.0, "centre_eV": -9.25, "lower_mark_eV": -9.8, "upper_mark_eV": -8.7}, "Sb 5s": {"electrons_per_atom": 1.8, "centre_eV": -8.99, "lower_mark_eV": -10.4, "upper_mark_eV": -6.6}, "Sb 5p": {"electrons_per_atom": 4.5, "centre_eV": -2.02, "lower_mark_eV": -4.1, "upper_mark_eV": -0.8}, "O 2p": {"electrons_per_atom": 5.3, "centre_eV": -2.51, "lower_mark_eV": -3.1, "upper_mark_eV": -1.9}}, "shares_within_0.3_eV_of_the_valence_band_top_percent": {"Sb 5p": 73, "Ba 5d": 19, "O 2p": 4, "Cd 4d": 1, "the rest": 4}, "shares_within_0.3_eV_of_the_conduction_band_bottom_percent": {"Ba 5d": 43, "Sb 5p": 22, "Sb 5s": 3, "O 2p": 1, "Cd 4d": 1, "the rest": 31}, "shares_of_the_highest_filled_state_percent": {"Sb 5p": 77, "Ba 5d": 11, "O 2p": 8, "Cd 4d": 1, "the rest": 3}, "shares_of_the_lowest_empty_state_percent": {"Ba 5d": 52, "Sb 5p": 17, "Sb 5s": 2, "Cd 4d": 1, "the rest": 28}}, "ground_state": {"method": "r²SCAN+rVV10", "program": "our DFT code", "energy_above_hull_meV_per_atom": 0, "magnetic_order": "none"}, "notes_on_the_results": {"notes": ["The highest energy at which Ba 5p holds most of the states is −12.50 eV, and the next band begins 2.15 eV above that.", "The remaining notes are on the crystal's structure and ground state.", "In r²SCAN+rVV10, a gap as narrow as this crystal's is often half the real one, or less."]}, "run_times": {"this_property": ["Our DFT code, r²SCAN+rVV10 single point with density of states, 2 runs (13 atoms, 7×7×7 k-mesh, 12×12×12 k-mesh for the density of states): 2.3 to 2.8 min each on 16 vCPUs (AMD EPYC).", "Of these, the runs added for the analysis of the shells (methods run: r²SCAN+rVV10) used 36 vCPU-minutes.", "Of these, the runs added for the analysis of the band edges (methods run: r²SCAN+rVV10) used 45 vCPU-minutes.", "A calculation may also rest on runs that weren't added for it."]}}